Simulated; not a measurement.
{"formula": "HfMnGe", "space_group": "I4/mmm", "property": "optical response and colour of a metal", "method": {"name": "r²SCAN", "program": "dft", "known_error": "In our tests on 21 metals, its reflectance near 633 nm missed the measured one by 4 percentage points in the median, but by 19 to 28 in copper, TiN and AuAl₂, and in an earlier test by 38 in VN."}, "notes": ["The spectrum is that of independent particles, without local fields or spin–orbit coupling. The free electrons' damping isn't calculated, but taken as 0.1 eV. The transitions between bands are smeared by 0.1 eV, and their lifetimes, which would smooth peaks and dips, are left out.", "A reflectance is a flat surface's at normal incidence, and the colour is that of its mirror reflection in daylight. They and ε are means over polarisations. The film is free-standing and has that mean ε, and the sunlight is AM1.5G. The sphere is far smaller than the wavelength, and a value for a range is a mean over photon energy. The dip is the lowest clear local minimum from 390 to 750 nm, and its place is only rough.", "These are the figures of the magnetic order that is given, and can change much with that order. The plasma energy and colour can be far off if the moments are false.", "The lowest plasmon is taken as the first energy at which ε₁ rises through zero with an ε₂ under 2, or under 5 if that zero is sharp. The strongest peak of energy loss can lie far higher. Over 8 eV ε₁ often grazes zero, so the plasmon can be many eV wide, and another zero could have counted. Its energy hasn't been tested against measurement.", "The remaining notes are on the crystal's structure and ground state.", "r²SCAN can give a metal moments that are too large, or that the real one lacks, and can choose the wrong order.", "r²SCAN's large moments on Mn made several metals' volumes over 5% too large in our tests."], "structure": {"cell": {"a": 3.798, "c": 13.96}, "sites": [["Hf", "4e", 0, 0, 0.173], ["Mn", "4c", 0, 0.5, 0], ["Ge", "4e", 0, 0, 0.371]], "relaxed_in": "r²SCAN", "starting_structure": "a calculated one from the Alexandria database"}, "values": {"unscreened_plasma_energy_of_free_electrons_eV": 3.39, "least_unscreened_plasma_energy_over_polarisations_eV": 2.49, "polarisation_of_plasmon_and_onset": "across c", "lowest_plasmon_eV": 17.81, "interband_onset_eV": null, "reflectance_percent": {"450 nm": 43, "550 nm": 43, "633 nm": 45, "650 nm": 46}, "permittivity_at_633_nm": {"ε1": 4.3, "ε2": 15}, "dip_in_reflectance": {"wavelength_nm": 500, "reflectance_percent": 40}, "interband_ε2": {"0.5 eV": 34, "0.75 eV": 30, "1 eV": 29, "1.25 eV": 24, "1.5 eV": 17, "2 eV": 15, "3 eV": 15, "5 eV": 10}, "colour_CIELAB": {"L*": 72, "a*": 4, "b*": 0, "C*": 4}, "sunlight_absorbed_by_an_opaque_piece_percent": 50, "daylight_through_a_10_nm_film_percent": 31, "width_of_hyperbolic_range_eV": 0.0, "absorption_of_a_small_sphere_in_water_um2_per_um3": {"400 to 700 nm": 13, "700 to 1350 nm": 6.3}, "mean_interband_ε2_from_800_to_2500_nm": 26}, "ground_state": {"method": "r²SCAN", "program": "dft", "energy_above_hull_meV_per_atom": 57, "magnetic_order": "antiferromagnetic"}, "notes_on_the_results": {"notes": ["The free electrons' plasma energy is 3.39 eV (3.8 across c and 2.5 along c). The plasmon is given for light polarised across c, where the crystal conducts best. That polarisation's ε₁ first rises through zero at 1.13 eV, but with an ε₂ of 23 that is too damped to count as a plasmon. The lowest zero that is sharp, or has little loss, is the plasmon at 17.81 eV.", "Up to 8 eV, the mean ε₂ of the transitions between bands has a local peak of 10 at 7.0 eV. For light polarised across c, the ε₂ of the transitions between bands is already over 1 at 0.3 eV, the lowest energy that is looked at, so no onset is given. A clear window, in which it stays under 1 just above the plasmon, is looked for only where the plasmon lies under 5 eV.", "At 633 nm, depending on the polarisation, it reflects 46% across c and 44% along c, a contrast of 2 points.", "The absorption of a small sphere of it in water has no strong, clear peak between 0.5 and 5 eV, but rises to 46 μm² per μm³ by 5 eV. The sphere's plasmon needs ε₁ near −3.5 and a small ε₂.", "From 4.86 eV to 5.86 eV, ε₁ is negative for one polarisation and positive for another, and that is the widest of several such stretches. But to count as hyperbolic it has to be larger in size than ε₂ in both, and no such range is 0.05 eV wide. Within that stretch it comes nearest at 5.24 eV, where ε is 1.4 + 9.0i across c and −1.4 + 9.2i along c.", "The remaining notes are on the crystal's structure and ground state.", "The crystal lies 57 meV per atom above another structure of this formula, one from the Materials Project in space group P-62m."]}, "run_times": {"this_property": ["r²SCAN single point with independent-particle optics (6 atoms, 1,024 k-points, 512-point k-mesh for the optics, 108 bands, k·p interpolation between the k-points, spin-polarised): 74 s on 16 vCPUs (Intel Xeon)."]}}